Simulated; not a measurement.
{"formula": "K2Si4O9", "space_group": "P6_3/m", "property": "relaxed structure and ground state", "method": {"name": "BEEF-vdW", "program": "VASP 6.6.1", "in_general": "The crystal is relaxed with density functional theory in VASP, a plane-wave PAW code, using BEEF-vdW, a nonlocal van der Waals functional that was trained on molecules, solids and surfaces, with spin. DFT starts from a learned potential's guess (PET-MAD or PET-OMat) where that lies near the starting structure, and from the starting structure too where the guess goes far. A few collinear magnetic orders are tried wherever a moment survives, and the relaxation keeps the starting symmetry unless such an order lowers it. All this is at 0 K, for perfectly ordered crystals, without zero-point energy, spin–orbit coupling or a Hubbard U. VASP gives the energies, forces and stresses, and our own optimiser moves the atoms and the cell, with the stress corrected for the finite cutoff."}, "values": {"volume_Å3_per_atom": 12.53, "density_g_per_cm3": 2.95, "formation_energy_eV_per_atom": -2.622, "band_gap_eV": 4.86, "least_direct_gap_eV": 5.17, "magnetic_order": "none"}, "structure": {"cell": {"a": 6.716, "c": 9.626}, "sites": [["K", "4f", "1/3", "2/3", 0.0586], ["Si", "2b", 0, 0, 0], ["Si", "6h", 0.3662, 0.1349, 0.25], ["O", "6h", 0.494, 0.42, 0.25], ["O", "12i", 0.0276, 0.7938, 0.6062]], "relaxed_in": "BEEF-vdW", "starting_structure": "a measured one from the Crystallography Open Database", "before_relaxation": {"space_group": "P6_3/m", "cell": {"a": 6.612, "c": 9.51}, "sites": [["K", "4f", "1/3", "2/3", 0.0578], ["Si", "2b", 0, 0, 0], ["Si", "6h", 0.3653, 0.1319, 0.25], ["O", "6h", 0.4915, 0.4181, 0.25], ["O", "12i", 0.023, 0.7909, 0.6061]]}}, "measured": ["Measured at an unlisted temperature: a = 6.612 Å and c = 9.510 Å (Swanson and Prewitt, American Mineralogist 68, 581, 1983; COD 9000877). That crystal was made under high pressure. The relaxed volume is 4.4% larger. In the measured cell, the relaxed fractional coordinates put every atom within 0.03 Å of its measured place."], "notes_on_the_results": {"notes": ["Relaxed K₂Si₄O₉: space group P6_3/m, 30 atoms in the primitive cell, 12.53 Å³ per atom, 2.95 g/cm³", "Neighbours: K has 12 O at 2.86 to 3.34 Å. Si1 has 6 O at 1.80 Å [SiO₆ octahedron]. Si2 has 4 O (2 at 1.61, 1 at 1.66 and 1 at 1.68 Å) [SiO₄ tetrahedron, angles 104 to 119°]. O1 has 2 Si at 1.66 and 1.68 Å (134° apart) and 4 K (2 at 3.02 and 2 at 3.34 Å). O2 has 2 Si at 1.61 and 1.80 Å (142° apart) and 2 K at 2.86 and 3.04 Å. The shortest Si–Si distance is 3.08 Å, K–Si 3.46 Å and K–K 3.68 Å.", "Formation energy: −2.622 eV per atom, from bcc K (space group Im-3m), Si (space group Fd-3m) and O₂ molecules.", "Magnetism: no moments survive from a start with parallel spins.", "Band gap (BEEF-vdW): 4.86 eV, indirect, from M to Γ. The least direct gap is 5.17 eV, at Γ."]}, "run_times": {"this_calculation": ["The learned potential PET-MAD, first guess at the structure, which DFT may not use (30 atoms): 11 s on 4 vCPUs (AMD EPYC).", "VASP, BEEF-vdW single point, 2 runs (30 atoms): 67 s (18 k-points, spin-polarised, light settings) and 77 s (75 k-points) on 32 vCPUs (AMD EPYC).", "The learned potential PET-OMat, finite-difference Hessian to precondition DFT's relaxation (30 atoms): 12 s on 4 vCPUs (Intel Xeon).", "VASP, BEEF-vdW relaxation (30 atoms, 18 k-points, 4 steps): 2.7 min on 32 vCPUs (AMD EPYC).", "VASP, BEEF-vdW single point with band energies (30 atoms, 48 k-points, bands at 49 k-points): 3.2 min on 32 vCPUs (AMD EPYC).", "Together these used 4.5 vCPU-hours."]}}